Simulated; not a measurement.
{"formula": "BiGaWO6", "space_group": "P-31c", "property": "relaxed structure and formation energy", "method": {"name": "r²SCAN", "program": "dft", "known_error": "On oxides and halides in our tests, it missed measured formation enthalpies by 0.07 eV per atom and volumes by 1% on average. Its competing phases and elements may have used one too. Put on one zero, their energies agreed within 0.13 meV per atom in nine of ten, but about one magnetic run in fifty ended in another state."}, "notes": ["A learned potential took the relaxation's first steps, and DFT finished it. No distortion of lower symmetry was looked for, except any that an order of spins or orbitals brings, so the crystal may be unstable against one.", "The values with spin–orbit coupling rest on a further run, with no atom moved. All the others leave it out. In our tests on four compounds of Pb, formation energies lay 0.12 eV per atom below measured enthalpies on average without the coupling, and 0.03 below with it.", "The hull is built from a list of measured and predicted phases of these elements, in the same method. Most of those were relaxed by a learned potential and then loosely by DFT, which in a few left the potential's cell as it was.", "In our tests the cohesive energies of 22 transition metals missed by 0.4 eV per atom on average, and a compound carries its elements' errors in proportion.", "Without spin–orbit coupling, which lowers free atoms of Tl, Pb, Bi and Po, the cohesive energy is too high.", "Our list of phases has no other structure of this formula, so none was compared.", "The gap in r²SCAN is typically 20 to 30% too narrow, by our tests.", "With spin–orbit coupling a gap in r²SCAN is usually too narrow, so it needn't be nearer the real one than the gap without."], "values": {"formation_energy_eV_per_atom": -1.962, "energy_above_hull_meV_per_atom": 57, "cohesive_energy_eV_per_atom": 5.31, "band_gap_eV": 1.86, "gap_is_direct": false, "least_direct_gap_eV": 2.02, "density_g_per_cm3": 8.13, "volume_Å3_per_atom": 12.68, "magnetic_order": "none", "formation_energy_with_spin_orbit_eV_per_atom": -1.895, "band_gap_with_spin_orbit_eV": 1.67, "least_direct_gap_with_spin_orbit_eV": 1.94, "dimensions_of_bonding": 3, "is_polar": false, "nearest_neighbours_Å": {"W–O": 1.92, "Ga–O": 1.97, "Bi–O": 2.38}, "neighbours": {"Bi": "6 O at 2.38 Å [BiO₆ octahedron]", "Ga": "6 O at 1.97 Å [GaO₆ octahedron, angles 79 to 95°]", "W": "6 O at 1.92 Å [WO₆ octahedron, angles 82 to 95°]", "O": "1 W at 1.92 Å, 1 Ga at 1.97 Å (W–O–Ga 100°) and 1 Bi at 2.38 Å"}, "shortest_distances_of_other_pairs_Å": {"Ga–W": 2.98, "Bi–Ga": 3.87, "Bi–W": 3.87}, "lowest_mixture_of_other_formulas": [{"formula": "Bi2W2O9", "space_group": "Pbcn", "share_of_atoms": 0.722, "formation_energy_eV_per_atom": -1.993, "structure_is_from": "the Materials Project"}, {"formula": "Ga2O3", "space_group": "C2/m", "share_of_atoms": 0.278, "formation_energy_eV_per_atom": -2.087, "structure_is_from": "the Materials Project"}], "energy_above_that_mixture_meV_per_atom": 57}, "structure": {"cell": {"a": 5.157, "c": 9.907}, "sites": [["Bi", "2b", 0, 0, 0], ["Ga", "2c", "1/3", "2/3", 0.25], ["W", "2d", "2/3", "1/3", 0.25], ["O", "12i", 0.0078, 0.3763, 0.642]], "relaxed_in": "r²SCAN", "before_relaxation": {"source": "a calculated one from the Alexandria database", "space_group": "P-31c", "cell": {"a": 5.239, "c": 10.016}, "sites": [["Bi", "2b", 0, 0, 0], ["Ga", "2c", "1/3", "2/3", 0.25], ["W", "2d", "2/3", "1/3", 0.25], ["O", "12i", 0.0073, 0.3736, 0.6416]]}}, "notes_on_the_results": {"notes": ["Through its 6 O, Bi shares corners with 6 Ga and 6 W. Through its 6 O, Ga shares edges with 3 W, and corners with 6 Bi. Through its 6 O, W shares edges with 3 Ga, and corners with 6 Bi.", "The formation energy is relative to rhombohedral Bi, α-Ga, bcc W and O₂ molecules.", "No moments survive from a start with parallel spins.", "The band gap is indirect, from Γ to M. The least direct gap lies at Γ."]}, "run_times": {"relaxation_and_ground_state": ["The learned potential PET-MAD, first guess at the structure, which DFT may not use (18 atoms): 18 s on 4 vCPUs (Intel Xeon).", "r²SCAN single point, 3 runs (18 atoms): from 6 s (32 k-points) to 13 s (196 k-points) on 4 vCPUs (AMD EPYC), summing to 29 s.", "r²SCAN relaxation (18 atoms, 48 k-points, 6 steps): 14 s on 4 vCPUs (AMD EPYC).", "r²SCAN single point with band energies (18 atoms, 48 k-points, bands at 52 k-points): 8 s on 16 vCPUs (AMD EPYC).", "r²SCAN single point with band energies (18 atoms, 48 k-points, bands at 9 k-points): 7 s on 4 vCPUs (AMD EPYC).", "r²SCAN+SOC single point with band energies, 2 runs (18 atoms, 32 k-points): 12 s (with a search for the band edges over many further k-points) and 15 s (bands at 8 k-points) on 16 vCPUs (AMD EPYC).", "Together these used 14 vCPU-minutes."]}}